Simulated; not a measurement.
{"property": "core-level binding energies and their shifts (XPS)", "surface": "Si(100)-(2×1), with one H on each dimer atom", "species": "What this step leaves on the surface.", "step": "Ligand exchange on a hydrogen-ended face, on Si(100)-(2×1), with one H on each dimer atom: Si(OEt)₄ binds at Si–H and loses OEt as EtOH", "equation": "Si–H* + Si(OEt)₄ → Si–Si(OEt)₃* + EtOH", "notation": "A star marks what is bound to the surface. OEt is ethoxo.", "molecules": ["Si(OEt)₄, tetraethoxysilane (TEOS)", "EtOH, ethanol"], "structure_from": "r²SCAN+rVV10 in our DFT code relaxed it, after a search with a learned potential. In that functional the step's energy is +0.66 eV, where a negative one is downhill. That doesn't show that the step occurs, and the product may have lower forms.", "series": ["Core levels after a step on several surfaces: Si(OEt)₄ binds at X–H and loses OEt as EtOH, changing the surface", "Core levels after a step on Si(100)-(2×1), with one H on each dimer atom: M(OEt)₄ binds at Si–H and loses OEt as EtOH, changing the central atom M", "Core levels after a step on Si(100)-(2×1), with one H on each dimer atom: SiL₄ binds at Si–H and loses L as HL, changing the ligand L", "Core levels after a step on Si(100)-(2×1), with one H on each dimer atom: a precursor of Si binds at Si–H and loses OEt as EtOH, changing the rest of the precursor"], "slab": "The slab was cut from the bulk crystal, with 7 atomic layers and an H-capped back. The lowest 2 layers and their H are held. Here its cell has 57 Si, 38 H, 6 C and 3 O in all, on 1.18 nm², which makes 0.85 of the added species per nm². This is the flat monohydride, whereas a wafer that was last cleaned in HF is rougher and richer in H.", "definition": "A binding energy is the energy that takes one electron out of that atom's core shell, with the other electrons relaxed and the nuclei held, as in the main line of an X-ray photoelectron spectrum (XPS). It counts from the clean face's vacuum level, with the substrate's own lines held where they are on the clean face, as spectra are aligned in practice. A measured spectrum counts from the sample's Fermi level, and so lies several eV lower, so it's the distances between the lines here, the substrate's included, that compare with one. A shift is this line less the other, so that a positive one is a higher binding energy. Its initial-state part is the change in the depth of the shell's Kohn–Sham level without a hole, and its final-state part is the rest, which is negative where the hole is better screened. Satellites, multiplets and vibrations are left out.", "method": "Plane-wave PAW DFT in VASP 6.6.1, in r²SCAN, HSE06 and PBEsol, all on that one structure, with a cutoff of 450 eV, real-space projectors, Gaussian smearing of 0.05 eV, a shifted 2×2 mesh, and the Coulomb kernel cut off across the vacuum. The PAW files are Si_GW, H, C and O. Each energy is the difference of two self-consistent total energies, with and without the hole (ΔSCF). The hole is spherical and has no spin, and the rest of the core is frozen. The runs have no spin. The electron leaves the slab. Our own classical correction turns the thin slab, with a hole in every cell, into a thick solid with one hole. It treats the hole as a charge in a layered dielectric (after Komsa and Pasquarello, Phys. Rev. Lett. 110, 095505, 2013), whose permittivity is the slab's own answer to a field in r²SCAN. With a hole the bands' fillings are held, with few or no empty bands, so VASP's warnings of too few bands and of their order are expected. The energy is minimised until a step gains under 3 meV, or for at most 16 steps (twice, if those still gain over 30), in PBEsol from the ground state's orbitals, and then in each other functional from the last one's. That aims at the state which grows out of the ground state, though where the hole pulls an empty level down, electrons can drift into it. HSE06 took one point of that mesh, plus r²SCAN's change from there to the whole mesh. Charges are Bader's, from critic2, and count the hole's own. They're only a rough guide to a shift, since a hole makes its atom's basin swell, and the border between two atoms of one element moves easily. So a species' gain of Bader electrons overstates what the hole draws from the slab, most of all where its atom is bonded to the surface. A bond here is a distance within about 0.4 Å of the sum of two covalent radii. For H that is 0.3 Å, so a line's fragment may be named without an H that bridges to the surface.", "scale": "The calculation gives only differences, so each functional is made to match one measured line of each element, which no shift depends on: Si 2p3/2 at 107.1 eV in SiH4 gas (our estimate from the 107.3 eV that Ozaki et al., 2016 give for Si 2p, which we take for the doublet's centre); O 1s at 539.9 eV in H2O gas (as given by Ozaki et al., 2016); C 1s at 290.84 eV in CH4 gas (as given by Wang and Chong, 2025).", "known_errors": "Our lab check was on bare and ended faces of Si, Ge, diamond and SiC, small organic molecules on Si and Ge, and bare III–V faces. r²SCAN missed 31 measured shifts between two lines of one element in one sample by 0.12 eV on average, or 25% of their mean size (HSE06 by 0.12 eV and PBEsol by 0.14 eV), and by 0.6 at most, and had the right sign in 24 of the 25 of 0.2 eV or more. It missed 6 distances between lines of unlike elements by 0.17 eV on average, or 0.06% (HSE06 by 0.16 eV and PBEsol by 0.24 eV), and by 0.3 at most. In a change of those from one species or surface to another it missed by 0.23 eV, or 25% of the changes' mean size. That met our own marks. It had no case like this one, with such a species on this sort of substrate, so these values' errors may be larger. On the molecules by which we chose the PAW files, r²SCAN's shifts differed on average from those of all-electron PySCF, whose whole core relaxes, by 0.18 eV for Si (7%; 6 molecules; 0.11 eV in the final-state part alone), 0.03 eV for O (2%; 8 molecules; 0.05 eV in the final-state part alone) and 0.05 eV for C (1%; 10 molecules; 0.03 eV in the final-state part alone). In tests on a few insulators and semiconductors, a line moved by 0.03 eV on average and 0.16 at most with the holes twice as far apart, at the same coverage (21 holes, in PBEsol); by 0.03 eV on average and 0.10 at most with a thicker slab (9 holes, in PBEsol); by 0.01 eV on average and 0.08 at most with a finer k-mesh (15 holes, in PBEsol); by 0.03 eV on average and 0.13 at most with a cutoff of 600 eV and exact projectors (9 holes, in r²SCAN). No shift of a surface species from a free molecule was checked against measurements, and such a one also has the error of the face's vacuum level. The lines are for this coverage, and include the field of the species in the other cells. In three PBEsol tests outside metals, a quarter of the coverage moved a line by 0.14 to 0.37 eV, or 14 to 27% of the species' change to the vacuum level. A line also depends on its structure: bonds 0.02 Å shorter moved one molecule's Hf 4f by 0.22 eV.", "substrate": {"about": "Its own lines are of a hole on one atom near the clean slab's middle, which is only 4 Å under its outermost atoms, moved by their initial-state shifts to the mean of that element's atoms there.", "binding_energy_eV": {"Si 2p3/2": {"r²SCAN": 103.85, "HSE06": 103.91, "PBEsol": 103.99}}, "standard_deviation_of_those_atoms'_levels_in_r²SCAN_eV": {"Si": 0.17}, "electronic_permittivity_in_the_slab's_middle_in_r²SCAN": 11.1, "change_of_the_vacuum_level_from_the_clean_face's_in_r²SCAN_eV": -0.4}, "lines": [{"line": "Si 2p3/2", "atom": "Si1", "which_is": "Si in C6H15O3Si, bonded to 3 O, and to Si of the surface", "atoms_like_it_with_itself": 1, "bond_lengths_ang": {"O": [1.63, 1.63, 1.64], "surface Si": [2.35]}, "height_over_the_clean_face's_outermost_heavy_atom_ang": 2.2, "binding_energy_eV": {"r²SCAN": 105.98, "HSE06": 106.01, "PBEsol": 105.86}, "shifts": [{"from": "the substrate's own line", "eV": {"r²SCAN": 2.13, "HSE06": 2.1, "PBEsol": 1.87}, "initial-state_part_in_r²SCAN_eV": 0.73, "final-state_part_in_r²SCAN_eV": 1.4}, {"from": "free Si(OEt)4's Si bonded to 4 O", "eV": {"r²SCAN": -1.53, "HSE06": -1.53, "PBEsol": -1.5}, "initial-state_part_in_r²SCAN_eV": 0.48, "final-state_part_in_r²SCAN_eV": -2.01}], "in_r²SCAN": {"bader_charge_without_and_with_the_hole_e": [2.48, 2.12], "species'_gain_of_bader_electrons_with_the_hole": 0.86, "correction_for_the_hole's_images_already_included_eV": 2.88}}, {"line": "O 1s", "atom": "O2", "which_is": "O in C6H15O3Si, bonded to C and Si", "atoms_like_it_with_itself": 3, "bond_lengths_ang": {"C": [1.43], "Si": [1.64]}, "height_over_the_clean_face's_outermost_heavy_atom_ang": 2.9, "binding_energy_eV": {"r²SCAN": 536.58, "HSE06": 536.53, "PBEsol": 536.63}, "shifts": [{"from": "free Si(OEt)4's O bonded to C and Si", "eV": {"r²SCAN": -0.98, "HSE06": -1.01, "PBEsol": -1.03}, "initial-state_part_in_r²SCAN_eV": 0.59, "final-state_part_in_r²SCAN_eV": -1.57}], "in_r²SCAN": {"bader_charge_without_and_with_the_hole_e": [-1.39, -0.79], "species'_gain_of_bader_electrons_with_the_hole": 0.55, "range_of_the_like_atoms'_initial-state_shifts_from_this_one_eV": [-0.04, 0.02], "correction_for_the_hole's_images_already_included_eV": 3.0}}, {"line": "C 1s", "atom": "C3", "which_is": "C in C6H15O3Si, bonded to 2 H, O and C", "atoms_like_it_with_itself": 3, "bond_lengths_ang": {"H": [1.09, 1.1], "O": [1.44], "C": [1.51]}, "height_over_the_clean_face's_outermost_heavy_atom_ang": 3.0, "binding_energy_eV": {"r²SCAN": 291.06, "HSE06": 291.09, "PBEsol": 291.0}, "shifts": [{"from": "free Si(OEt)4's C bonded to 2 H, O and C", "eV": {"r²SCAN": -0.94, "HSE06": -0.95, "PBEsol": -0.99}, "initial-state_part_in_r²SCAN_eV": 0.51, "final-state_part_in_r²SCAN_eV": -1.45}], "in_r²SCAN": {"bader_charge_without_and_with_the_hole_e": [0.56, -0.58], "species'_gain_of_bader_electrons_with_the_hole": 0.46, "correction_for_the_hole's_images_already_included_eV": 3.06}}, {"line": "C 1s", "atom": "C4", "which_is": "C in C6H15O3Si, bonded to 3 H and C", "atoms_like_it_with_itself": 3, "bond_lengths_ang": {"H": [1.09, 1.09, 1.09], "C": [1.51]}, "height_over_the_clean_face's_outermost_heavy_atom_ang": 4.3, "binding_energy_eV": {"r²SCAN": 289.81, "HSE06": 289.81, "PBEsol": 289.79}, "shifts": [{"from": "free Si(OEt)4's C bonded to 3 H and C", "eV": {"r²SCAN": -0.62, "HSE06": -0.63, "PBEsol": -0.65}, "initial-state_part_in_r²SCAN_eV": 0.42, "final-state_part_in_r²SCAN_eV": -1.04}], "in_r²SCAN": {"bader_charge_without_and_with_the_hole_e": [0.01, -1.09], "species'_gain_of_bader_electrons_with_the_hole": 0.34, "range_of_the_like_atoms'_initial-state_shifts_from_this_one_eV": [-0.08, 0.02], "correction_for_the_hole's_images_already_included_eV": 3.33}}, {"line": "Si 2p3/2", "atom": "Si5", "which_is": "surface Si bonded to 3 Si, and to Si of the species", "atoms_like_it_with_itself": 1, "bond_lengths_ang": {"Si": [2.36, 2.36, 2.42], "species Si": [2.35]}, "height_over_the_clean_face's_outermost_heavy_atom_ang": 0.0, "binding_energy_eV": {"r²SCAN": 103.86, "HSE06": 103.95, "PBEsol": 104.0}, "shifts": [{"from": "the substrate's own line", "eV": {"r²SCAN": 0.01, "HSE06": 0.03, "PBEsol": 0.01}, "initial-state_part_in_r²SCAN_eV": -0.13, "final-state_part_in_r²SCAN_eV": 0.14}], "in_r²SCAN": {"bader_charge_without_and_with_the_hole_e": [0.04, -1.49], "correction_for_the_hole's_images_already_included_eV": 2.55}}], "agreement_of_the_functionals": {"shifts_whose_sign_they_agree_on": 5, "shifts_whose_sign_they_disagree_on": 0, "other_shifts_within_0.1_eV_of_zero_in_one_or_more": 1, "their_mean_span": "0.08 eV, or 8% of the shifts' mean size"}, "clean_face's_top_atoms'_binding_energies_in_r²SCAN_eV": ["Si bonded to H and 3 Si, 0.0 Å deep: 104.12", "Si bonded to 4 Si, 1.2 Å deep: 103.87"], "structure": {"about": "In Å, with z along the outward normal. The atoms with lines are numbered, and the rest of the species and the slab's nearest atoms follow.", "cell_ang": [[10.872, 0.0, 0.0], [0.0, 10.872, 0.0], [0.0, 0.0, 24.0]], "atoms": ["Si1 0.00 0.00 0.00", "O2 -1.30 -0.66 0.74", "C3 -0.31 2.52 0.87", "C4 2.94 -1.58 2.08", "Si5 0.46 -0.86 -2.14", "C -3.37 0.42 1.37", "C -2.66 -0.44 0.35", "H -2.94 1.42 1.42", "H -3.30 -0.04 2.36", "H -4.43 0.52 1.11", "H -2.70 0.03 -0.65", "H -3.14 -1.41 0.27", "C 0.99 3.22 1.18", "O -0.16 1.61 -0.23", "H 1.75 2.51 1.50", "H 1.36 3.75 0.30", "H 0.84 3.95 1.98", "H -0.67 1.99 1.76", "H -1.08 3.24 0.58", "C 1.48 -1.49 1.69", "O 1.25 -0.25 1.02", "H 3.20 -0.75 2.74", "H 3.13 -2.51 2.61", "H 3.57 -1.53 1.20", "H 1.21 -2.33 1.04", "H 0.83 -1.54 2.57", "H -2.62 -3.28 -0.77", "Si -1.31 -1.80 -3.37", "Si 1.41 0.89 -3.40", "H -5.61 -0.27 -0.79", "H 2.58 -2.98 -0.79", "H -0.17 5.23 -0.77", "H -2.92 2.50 -0.77", "Si 2.17 -2.57 -2.17", "H 2.85 2.18 -0.77", "Si -3.27 2.86 -2.17", "Si -4.18 1.06 -3.39", "Si -2.25 -3.61 -2.18", "Si -0.04 -3.09 -4.88", "Si 2.69 -0.37 -4.89"]}, "run_times": ["the ground state of a slab in VASP, in PBEsol and then r²SCAN, with its answer to a field (104 atoms): 689 s on 16 vCPUs (AMD EPYC).", "the ground state of a slab in VASP, in PBEsol and then r²SCAN and then HSE06 (104 atoms): 750 s on 16 vCPUs (AMD EPYC).", "a core hole of a slab in VASP, in PBEsol and then r²SCAN, 5 runs (104 atoms): 260 to 366 s each on 16 vCPUs (AMD EPYC).", "a core hole of a slab in VASP, in PBEsol and then r²SCAN and then HSE06, 5 runs (104 atoms): 394 to 480 s each on 16 vCPUs (AMD EPYC, Intel Xeon)."]}